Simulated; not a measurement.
{"formula": "Ba3CdTi2O8", "space_group": "P-3m1", "property": "effective masses", "method": {"name": "r²SCAN without spin–orbit coupling or phonons, as the bare bands' conductivity masses, averaged over each edge's carriers at 300 K", "program": "The DFT code and BoltzTraP2 26.3.1", "known_error": "We have no test on bands as narrow as its holes', whose masses depend strongly on the functional, and whose real carriers often hop as small polarons, while in our tests the electrons' masses of 12 semiconductors were 8% off HSE06's."}, "notes": ["A carrier's mass is the harmonic mean over directions.", "The distance to the next band is the least at one k-point, among the states within 0.1 eV of the edge.", "The remaining notes are on the crystal's structure and ground state.", "In a wide-gap oxide of Ti, V, Nb, Ta, Mo or W, the gap in r²SCAN is typically 0 to 15% below the measured edge of absorption, by our tests."], "structure": {"cell": {"a": 5.928, "c": 7.548}, "sites": [["Ba", "1a", 0, 0, 0], ["Ba", "2d", "1/3", "2/3", 0.3491], ["Cd", "1b", 0, 0, 0.5], ["Ti", "2d", "1/3", "2/3", 0.7903], ["O", "2d", "1/3", "2/3", 0.0257], ["O", "6i", 0.1707, 0.8293, 0.6937]], "relaxed_in": "r²SCAN", "starting_structure": "a calculated one from the Alexandria database"}, "values": {"electron_mass_mₑ": 0.69, "electron_masses_by_direction_mₑ": {"in the ab plane": 0.63, "along c": 0.86}, "electron_density_of_states_mass_mₑ": 0.68, "effective_density_of_conduction_states_at_300_K_per_cm3": 1.4e+19, "conduction_bottom_at": "Γ", "distance_to_the_next_conduction_band_eV": 0.69, "hole_mass_mₑ": 4.6, "hole_masses_by_direction_mₑ": {"in the ab plane": 4.5, "along c": 4.8}, "hole_density_of_states_mass_mₑ": 10, "effective_density_of_valence_states_at_300_K_per_cm3": 8.4e+20, "valence_top_at": "M", "distance_to_the_next_valence_band_eV": 0.0}, "ground_state": {"method": "r²SCAN", "program": "dft", "energy_above_hull_meV_per_atom": 29, "magnetic_order": "none"}, "run_times": {"this_property": ["r²SCAN single point with band energies (14 atoms, 48 k-points, bands at 38 k-points): 15 s on 4 vCPUs (Intel Xeon).", "r²SCAN single point with band energies, 4 runs (14 atoms, 48 k-points): from 7 s to 13 s (both of those: bands at 320 k-points) on 16 vCPUs, summing to 41 s.", "BoltzTraP2, band interpolation and Boltzmann transport (14 atoms, 9 bands, 492 irreducible k-points): 7 s on 4 vCPUs (AMD EPYC).", "Together these used 12 vCPU-minutes."]}}